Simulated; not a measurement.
{"formula": "Ti3GeC2", "space_group": "P6_3/mmc", "property": "relaxed structure and ground state", "method": {"name": "revPBE+D3", "program": "dft", "in_general": "The crystal is relaxed with density functional theory in a plane-wave PAW code, using revPBE+D3, with spin. That is revPBE, a GGA functional, with the D3(BJ) correction for dispersion forces. DFT starts from a learned potential's guess (PET-MAD or PET-OMat) where that lies near the starting structure, and from the starting structure too where the guess goes far. A few collinear magnetic orders are tried wherever a moment survives, and the relaxation keeps the starting symmetry unless such an order lowers it. All this is at 0 K, for perfectly ordered crystals, without zero-point energy, spin–orbit coupling or a Hubbard U."}, "structure": {"cell": {"a": 3.043, "c": 17.588}, "sites": [["Ti", "2a", 0, 0, 0], ["Ti", "4f", "1/3", "2/3", 0.1335], ["Ge", "2b", 0, 0, 0.25], ["C", "4f", "1/3", "2/3", 0.5718]], "relaxed_in": "revPBE+D3", "starting_structure": "a calculated one from the Materials Project", "before_relaxation": {"space_group": "P6_3/mmc", "cell": {"a": 3.092, "c": 17.814}, "sites": [["Ti", "2a", 0, 0, 0], ["Ti", "4f", "1/3", "2/3", 0.133], ["Ge", "2b", 0, 0, 0.25], ["C", "4f", "1/3", "2/3", 0.572]]}}, "values": {"volume_Å3_per_atom": 11.75, "density_g_per_cm3": 5.66, "formation_energy_eV_per_atom": -0.946, "band_gap_eV": 0.0, "magnetic_order": "none"}, "notes_on_the_results": {"notes": ["Relaxed Ti₃GeC₂: space group P6_3/mmc, 12 atoms in the primitive cell, 11.75 Å³ per atom, 5.66 g/cm³", "Neighbours: Ti1 has 6 C at 2.16 Å and 12 Ti (6 at 2.93 and 6 at 3.04 Å) [TiC₆ octahedron]. Ti2 has 3 C at 2.07 Å, 3 Ge at 2.70 Å and 9 Ti (3 at 2.93 and 6 at 3.04 Å). Ge has 6 Ti at 2.70 Å and 6 Ge at 3.04 Å [anticuboctahedron]. C has 6 Ti (3 at 2.07 and 3 at 2.16 Å) [CTi₆ octahedron, angles 88 to 95°].", "Formation energy: −0.946 eV per atom, from ω-Ti (space group P6/mmm; revPBE+D3 puts this form 19 meV per atom lower than hcp Ti), Ge (space group Fd-3m) and graphite (space group P6_3/mmc).", "Magnetism: no moments. No lower state came from starting with parallel spins.", "Band gap (revPBE+D3): none, so it is a metal. The density of states at the Fermi level, averaged over about 0.1 eV, is 0.33 per eV per atom."]}, "run_times": {"this_calculation": ["revPBE+D3 single point, 5 runs (12 atoms): from 5 s (288 k-points, light settings) to 9 s (288 k-points, spin-polarised, light settings) on 4 vCPUs, summing to 37 s.", "revPBE+D3 relaxation (12 atoms, 432 k-points, 6 steps): 12 s on 4 vCPUs (Intel Xeon).", "revPBE+D3 single point with band energies (12 atoms, 507 k-points, bands at 162 k-points): 10 s on 4 vCPUs (AMD EPYC).", "s-dftd3, D3 dispersion energies at several volumes (12 atoms): 1 s on 4 vCPUs (AMD EPYC).", "Together these used 4.0 vCPU-minutes."]}}